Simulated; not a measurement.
{"formula": "Y5Te8", "space_group": "C2/m", "property": "electric field gradients and quadrupole couplings", "method": {"name": "r²SCAN+rVV10", "program": "dft", "known_error": "In our tests on 74 crystals, 83 quadrupole couplings of various elements lay typically 10% from the measured ones, and within 25% four times in five, though small ones can be far off."}, "notes": ["The gradients are for atoms at rest. Vzz is the tensor's principal value of largest size. A site's number counts its element's sites in the structure's order.", "Spin–orbit coupling is left out, which can move the gradients at and beside Te. In our tests it moved some heavy elements' by next to nothing, and Bi's in Bi₂Se₃ by over half."], "caution": "Some of these results are doubtful; see the notes after them.", "structure": {"cell": {"a": 14.29, "b": 8.664, "c": 10.23, "beta": 133.11}, "sites": [["Y", "2a", 0, 0, 0], ["Y", "4h", 0, 0.2612, 0.5], ["Y", "4i", 0.2695, 0, 0.0087], ["Te", "4i", 0.029, 0, 0.3241], ["Te", "4i", 0.4501, 0, 0.663], ["Te", "8j", 0.2095, 0.2423, 0.1718]], "relaxed_in": "r²SCAN+rVV10", "starting_structure": "a calculated one from the Alexandria database"}, "values": {"sites": {"Y1": {"Vzz_1e21_V_per_m2": -2.42, "asymmetry": 0.2}, "Y2": {"Vzz_1e21_V_per_m2": -1.92, "asymmetry": 0.77}, "Y3": {"Vzz_1e21_V_per_m2": -1.96, "asymmetry": 0.1}, "Te1": {"Vzz_1e21_V_per_m2": 4.13, "asymmetry": 0.71, "Vzz_axis": "at 42° to its shortest bond (to Y)"}, "Te2": {"Vzz_1e21_V_per_m2": -2.21, "asymmetry": 0.44, "Vzz_axis": "at 24° to its shortest bond (to Y)"}, "Te3": {"Vzz_1e21_V_per_m2": -4.83, "asymmetry": 0.86, "Vzz_axis": "at 35° to its shortest bond (to Y)"}}}, "ground_state": {"method": "r²SCAN+rVV10", "program": "dft", "energy_above_hull_meV_per_atom": 82, "magnetic_order": "none"}, "notes_on_the_results": {"notes": ["At Te2, a coarser mesh of k-points changes the gradient by 16%.", "At Te3, a coarser mesh of k-points changes the gradient by 6%.", "By Löwdin's projections, Te1's p orbital along the axis of Vzz holds 1.52 electrons, and the two across it 1.55 each on average; Te2's p orbital along the axis of Vzz holds 1.52 electrons, and the two across it 1.52 each on average; Te3's p orbital along the axis of Vzz holds 1.55 electrons, and the two across it 1.53 each on average. These counts move charge from anions to cations, so they compare only between sites with like neighbours, and to about 0.03 electron. In our tests an imbalance of under 0.2 electron followed the gradient poorly.", "At Y1, Y2 and Y3, a coarser mesh of k-points may change the gradient by up to a quarter, or by 0.04 × 10²¹ V/m² where it is small.", "Where the asymmetry is near 1, Vzz's sign and axis say little.", "The remaining notes are on the crystal's structure and ground state.", "Spin–orbit coupling takes the ground state's density of states at the Fermi level from 0.41 to 0.29 per eV per atom."]}, "run_times": {"this_property": ["r²SCAN+rVV10 single point with electric field gradients, 2 runs (13 atoms): 23 s (192 k-points) and 35 s (420 k-points) on 16 vCPUs (AMD EPYC).", "r²SCAN+rVV10 single point (13 atoms, 192 k-points): 30 s on 16 vCPUs (AMD EPYC).", "Together these used 23 vCPU-minutes."]}}